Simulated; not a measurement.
{"formula": "SrLa2H8", "space_group": "Immm", "property": "Bader charges", "method": {"name": "r²SCAN, with Bader's analysis of the density", "program": "our DFT code", "known_error": "In our tests on over 100 crystals, our DFT code's and VASP's mean charges of an element differed by 0.01 e in the median, and by about 0.3 e at most, in perchlorates, where our DFT code's match a calculation with all the electrons."}, "notes": ["Sites are numbered by element in the order of the structure's list, and are given only where an element's atoms differ by 0.05 e or more.", "A Bader charge is not an oxidation state: in a salt it's usually smaller, and in an alloy it also counts how the atoms share the space.", "Our own script averages the atoms' charges, and gives any maximum of the density on a bond between two like atoms of a non-metal or metalloid to those atoms.", "The remaining notes are on the crystal's structure and ground state.", "The gap in r²SCAN is typically 20 to 30% too narrow, by our tests."], "values": {"mean_charges_e": {"Sr": 1.5, "La": 1.85, "H": -0.65}, "charges_of_unlike_sites_e": {"H1": -0.68, "H2": -0.61, "H3": -0.66}, "mean_basin_volumes_Å3": {"Sr": 18.0, "La": 20.3, "H": 9.5}}, "structure": {"cell": {"a": 4.021, "b": 5.56, "c": 12.056}, "sites": [["Sr", "2a", 0, 0, 0], ["La", "4i", 0, 0, 0.3219], ["H", "4h", 0, 0.2157, 0.5], ["H", "4j", 0.5, 0, 0.1823], ["H", "8l", 0, 0.273, 0.1568]], "relaxed_in": "r²SCAN", "starting_structure": "a calculated one from the Alexandria database"}, "ground_state": {"method": "r²SCAN", "program": "our DFT code", "energy_above_hull_meV_per_atom": 0, "magnetic_order": "none"}, "run_times": {"this_property": ["Our DFT code, r²SCAN single point with Bader charges (11 atoms, 320 k-points): 14 s on 4 vCPUs (Intel Xeon)."]}}